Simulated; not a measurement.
{"formula": "TaPtCu", "space_group": "Imm2", "property": "Bader charges", "method": {"name": "r²SCAN, with Bader's analysis of the density", "program": "our DFT code", "known_error": "In our tests on over 100 crystals, our DFT code's and VASP's mean charges of an element differed by 0.01 e in the median, and by about 0.3 e at most, in perchlorates, where our DFT code's match a calculation with all the electrons."}, "notes": ["A Bader charge is not an oxidation state: in a salt it's usually smaller, and in an alloy it also counts how the atoms share the space.", "Our own script averages the atoms' charges, and gives any maximum of the density on a bond between two like atoms of a non-metal or metalloid to those atoms.", "Electrons between the atoms, as in an electride, count as an atom's unless the density has a maximum there.", "The values leave out spin–orbit coupling."], "structure": {"cell": {"a": 2.797, "b": 3.888, "c": 8.156}, "sites": [["Ta", "2a", 0, 0, 0], ["Pt", "2a", 0, 0, 0.3295], ["Cu", "2a", 0, 0, 0.6664]], "relaxed_in": "r²SCAN", "starting_structure": "a calculated one from the Alexandria database"}, "values": {"mean_charges_e": {"Ta": 1.3, "Pt": -1.15, "Cu": -0.14}, "mean_basin_volumes_Å3": {"Ta": 13.3, "Pt": 18.9, "Cu": 12.1}}, "ground_state": {"method": "r²SCAN", "program": "our DFT code", "energy_above_hull_meV_per_atom": 29, "magnetic_order": "none"}, "run_times": {"this_property": ["Our DFT code, r²SCAN single point with Bader charges (3 atoms, 4,608 k-points): 22 s on 4 vCPUs (AMD EPYC)."]}}